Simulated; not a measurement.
{"subject": "AlAs with Te on 1.56% of the As sites (3.4×10²⁰ cm⁻³)", "series": ["Dopants on 1.56% of the As sites of AlAs (3.4×10²⁰ cm⁻³)", "Te on As in AlAs"], "host": {"name": "AlAs", "space_group": "F-43m", "conventional_vectors_ang": {"a": [5.679, 0.0, 0.0], "b": [0.0, 0.0, 5.679], "c": [0.0, -5.679, 0.0]}, "about": "Its lattice was relaxed beforehand in our DFT code, with r²SCAN.", "conduction_edge_at": "X", "valence_edge_at": "Γ"}, "cell": {"about": "One neutral dopant in a periodic cell with the undoped lattice, so the dopants form an ordered array, all of them substitutional, with no pairs, clusters or compensating defects. It doesn't show whether so much can be dissolved, or how much of it would be active in a real sample. In particular, one neutral dopant can't form a negative DX centre by taking another's electron.", "formula": "Al64As63Te", "nearest_dopants_apart_ang": 16.1, "vectors_ang": [[0.0, 11.357, 11.357], [11.357, 0.0, 11.357], [11.357, 11.357, 0.0]]}, "structure": {"method": "r²SCAN in VASP 6.6.1 (our patched build), on a k-mesh of 3×3×3, through Γ, with our own optimiser. PBEsol first relaxed 6 starts with no symmetry in a cell of 64 atoms: the dopant on its site, with its neighbours moved out or in, with a bond broken in either of two ways, and shaken. r²SCAN then relaxed the lowest few there, each with the symmetry that it nearly had, and the best once more with no symmetry and a bond stretched. The lowest, and up to three others that might be lower at this concentration, were then relaxed in this cell. A form with less symmetry is taken only if it's lower by about 0.03 eV. In r²SCAN, a dopant whose valence differs from the replaced atom's began with a moment, and unless one is given lost it, or was lower without it. A hybrid's own relaxation, which wasn't run, might trap a carrier that this leaves free.", "site": "As site, beside 4 Al", "point_group": "-43m", "keeps_the_site's_symmetry": true, "dopant's_move_ang": 0.0, "bonds_ang": ["Al 2.688", "Al 2.688", "Al 2.688", "Al 2.688"], "the_replaced_atom's_bonds_ang": ["Al 2.459", "Al 2.459", "Al 2.459", "Al 2.459"], "atoms_near_the_dopant_ang": ["Te 0.000 0.000 0.000", "Al -1.552 1.552 1.552", "Al -1.552 -1.552 -1.552", "Al 1.552 1.552 -1.552", "Al 1.552 -1.552 1.552", "As 2.863 2.863 0.016", "As -2.863 -2.863 0.016", "As 2.863 0.016 2.863", "As -0.016 -2.863 2.863", "As -2.863 0.016 -2.863", "As -0.016 2.863 -2.863", "As 0.016 2.863 2.863", "As -2.863 -0.016 2.863", "As -2.863 2.863 -0.016", "As 0.016 -2.863 -2.863", "As 2.863 -0.016 -2.863", "As 2.863 -2.863 -0.016"]}, "lattice_strain": {"method": "r²SCAN in VASP 6.6.1 (our patched build): the doped cell's stress, less the undoped cell's and corrected for the plane waves' cutoff and the forces left on its atoms, over the host's stiffness. This is the strain that would free the cell, to first order, averaged over the dopant's orientations. It includes the free carriers' own effect. The bands below are at the undoped lattice, and the gap's further change is the undoped host's under this strain, in r²SCAN.", "known_error": "Against measured lattices, for 17 dopants in Si, Ge, diamond, GaAs, GaSb and two oxides, the median error in the strain over the dopants' density was 0.25 Å³, or 9%, with every sign right, which passed our check. In those oxides, Nb's in SrTiO₃ was 1% too large, and Sn's in In₂O₃ 37% too small. It has no layered host.", "mean_linear_strain_percent": 0.099, "linear_strain_over_the_dopants'_density_ang3": 2.89, "gap's_further_change_eV": 0.004}, "bands": {"method": "Each method is a self-consistent run in VASP 6.6.1 (our patched build) on the structure above, with a Gaussian smearing of 0.08 eV and no spin–orbit coupling. Our own script unfolds its orbitals by projecting them on the host's Bloch states. A doped cell's band edge is where most of the weight of the host's edge state has gone, so the dopant's own states may lie in the gap beyond it. Where the dopant splits degenerate states, an edge or valley is the mean of those that fold onto one k-point of the cell. Changes are from the same cell with no dopant, and an edge's own shift is against the mean potential at the cores of the host's atoms beyond the dopant's neighbours. A share on an atom is that of the weight within all the atoms' spheres. Carriers count as free where over half of their orbital (or 35%, if that gives a whole number of them) lies on the host's few states nearest the edge, or nearly all on its nearest dozen, and the edge itself holds some. Two filled orbitals that share one such state evenly count as one. The plane waves reach 330 eV, with the PAW files Al_GW, As_GW and Te_GW. The undoped host's Fermi surface for that many carriers comes from fine k-meshes of its primitive cell, in the same method, at 0 K, and gives the rigid bands' values. The unfolded band's shift and slope at 2 pairs of k-points then give the values with the dopant, and those with the same carriers in a uniform background in its place. Those points lie away from the array's Bragg planes, on HSE06's surface for the nearest of 0.5, 1, 2 or 3 carriers in the cell. An ordered array also slows an orbital just by mixing in the host's states that it folds nearby, as a random alloy wouldn't. So the slope is divided by that which the same mixture of up to 14 of the nearest would have in the rigid bands. The Fermi level and the edges keep the array's repulsion between those states, except among nearly level ones, whose mean is taken. The optical mass is ne²/ε₀ωp², with ωp unscreened, so a measured plasma edge lies lower by about √ε∞. It has no enhancement by phonons. None of these functionals has the carriers' dynamical screening, which narrows a real doped crystal's gap, and only the hybrid has part of their exchange. The array folds host states near the conduction edge onto each other, and the dopant's self-consistent potential mixes them. The scattering potential is the root-mean-square matrix element between those that first become nearly level, about 0.00 eV from the edge and 1.11 Å⁻¹ apart, times the cell's volume. Where a second band is nearly level at the same wavevector, the mean includes the element with it too, which may be zero by symmetry. In the Born approximation the rate of scattering between them goes as its square. It isn't a mobility, and says nothing of scattering between other states. It's left out where the dopant mixes them strongly with further levels.", "known_error": "The masses missed our check against measured plasma energies: for 10 pairs of host and dopant, HSE06's median error was 32%, and the meta-GGAs' 19 to 34%. In HSE06, Mo in In₂O₃ got no mass, and counts as a miss. P in Ge was within 1%, Sn in In₂O₃ about 10% too light, C in GaAs 45% too heavy, and Nb in SrTiO₃ 65% too light. Two labs' masses for Al in ZnO themselves differ by a factor of 1.8. The rise of the absorption edge, or of the Fermi level over the valence edge, missed our check: for 10 donors in oxides and GaN, HSE06's was always above the measured one, by a median of 0.24 eV, or 82%, and the meta-GGAs' by 0.23 to 0.29 eV. It had the right order in 39 of the 41 pairs of one lab's samples that differ by over 0.05 eV. The gap's narrowing by carriers missed our check: for Si in β-Ga₂O₃ and Zn in GaAs, HSE06 gave only about 12% of that inferred from measurements, and the meta-GGAs about 5%. In our tests on F in ZnO and Al in Si, a cutoff of 620 eV with finer grids moved the meta-GGAs' change of gap, Fermi level and mass by at most 1%. For Al in 54 atoms of Si, a finer k-mesh moved HSE06's by 3%, 1% and under 1%. The array's shape matters. For 147 dopants in two shapes of cell, scaled to one concentration, r²SCAN's change of gap differed by a median of 0.012 eV (28% of it), and for one in ten by over 0.04 eV, or more than its own size. Between two shapes of cell, for 120 donors and acceptors in r²SCAN, the dopant's effect on the Fermi level differed by a median of 0.006 eV (2% of its depth), and for one in ten by over 0.04 eV (9%). Its effect on the mass differed by under 4% of the mass for nine in ten.", "HSE06, a screened hybrid": {"k_mesh": "2×2×2, through Γ", "spin": "It was run without spin.", "outcome": "Each dopant gives 1 free electron to the host's conduction band, or 3.4×10²⁰ cm⁻³.", "undoped_gap_eV": 2.086, "gap_change_eV": -0.024, "conduction_edge": {"shift_eV": -0.046, "weight_kept_percent": 99, "on_the_dopant_percent": 1.6, "split_between": [{"shift_eV": -0.111, "weight_percent": 33}, {"shift_eV": -0.014, "weight_percent": 67}]}, "valence_edge": {"shift_eV": -0.022, "weight_kept_percent": 99, "on_the_dopant_percent": 1.0}, "free_electrons": {"with_the_dopant": {"fermi_level_above_the_conduction_edge_eV": 0.221, "fermi_level_above_the_valence_edge_eV": 2.283, "optical_mass_in_electron_masses": 0.36, "unscreened_plasma_energy_eV": 1.14}, "undoped_in_a_uniform_background": {"gap_change_eV": -0.023, "fermi_level_above_the_conduction_edge_eV": 0.228, "optical_mass_in_electron_masses": 0.361, "unscreened_plasma_energy_eV": 1.14}, "undoped_with_rigid_bands": {"fermi_level_above_the_conduction_edge_eV": 0.224, "optical_mass_in_electron_masses": 0.364, "unscreened_plasma_energy_eV": 1.14, "states_at_the_fermi_level_per_eV_cm3": 2.5e+21}}, "band_at_the_fermi_surface": {"slope_over_the_undoped_band's": 1.01, "at_each_pair_of_k_points": [1.01, 1.01], "with_only_the_seven_nearest_put_down_to_the_array": 1.01, "with_the_array's_own_slowing": 1.01, "weight_kept_percent": 97, "on_the_dopant_percent": 1.8, "mostly_in_its_shell": "s", "on_the_replaced_atom_when_undoped_percent": 0.6}, "scattering_potential_for_electrons_eV_ang3": 95.0}, "r²SCAN, a meta-GGA": {"k_mesh": "5×5×5, through Γ", "spin": "It was run without spin.", "outcome": "Each dopant gives 1 free electron to the host's conduction band, or 3.4×10²⁰ cm⁻³.", "undoped_gap_eV": 1.808, "gap_change_eV": -0.007, "conduction_edge": {"shift_eV": -0.03, "weight_kept_percent": 99, "on_the_dopant_percent": 1.6, "split_between": [{"shift_eV": -0.089, "weight_percent": 33}, {"shift_eV": 0.0, "weight_percent": 67}]}, "valence_edge": {"shift_eV": -0.022, "weight_kept_percent": 99, "on_the_dopant_percent": 1.0}, "free_electrons": {"with_the_dopant": {"fermi_level_above_the_conduction_edge_eV": 0.212, "fermi_level_above_the_valence_edge_eV": 2.013, "optical_mass_in_electron_masses": 0.374, "unscreened_plasma_energy_eV": 1.12}, "undoped_in_a_uniform_background": {"gap_change_eV": -0.005, "fermi_level_above_the_conduction_edge_eV": 0.219, "optical_mass_in_electron_masses": 0.374, "unscreened_plasma_energy_eV": 1.12}, "undoped_with_rigid_bands": {"fermi_level_above_the_conduction_edge_eV": 0.218, "optical_mass_in_electron_masses": 0.375, "unscreened_plasma_energy_eV": 1.12, "states_at_the_fermi_level_per_eV_cm3": 2.6e+21}, "rigid_bands'_change_with_spin_orbit_coupling": {"fermi_level's_depth_eV": 0.0, "optical_mass_percent": 0}}, "band_at_the_fermi_surface": {"slope_over_the_undoped_band's": 1.0, "at_each_pair_of_k_points": [1.0, 1.0], "with_only_the_seven_nearest_put_down_to_the_array": 1.0, "with_the_array's_own_slowing": 1.0, "weight_kept_percent": 97, "on_the_dopant_percent": 1.8, "mostly_in_its_shell": "s", "on_the_replaced_atom_when_undoped_percent": 0.7}, "scattering_potential_for_electrons_eV_ang3": 86.0}, "TASK, a meta-GGA made for band gaps": {"k_mesh": "5×5×5, through Γ", "spin": "It was run without spin.", "outcome": "Each dopant gives 1 free electron to the host's conduction band, or 3.4×10²⁰ cm⁻³.", "undoped_gap_eV": 2.451, "gap_change_eV": -0.031, "conduction_edge": {"shift_eV": -0.053, "weight_kept_percent": 99, "on_the_dopant_percent": 1.6, "split_between": [{"shift_eV": -0.13, "weight_percent": 33}, {"shift_eV": -0.016, "weight_percent": 67}]}, "valence_edge": {"shift_eV": -0.023, "weight_kept_percent": 99, "on_the_dopant_percent": 0.9}, "free_electrons": {"with_the_dopant": {"fermi_level_above_the_conduction_edge_eV": 0.223, "fermi_level_above_the_valence_edge_eV": 2.643, "optical_mass_in_electron_masses": 0.356, "unscreened_plasma_energy_eV": 1.15}, "undoped_in_a_uniform_background": {"gap_change_eV": -0.028, "fermi_level_above_the_conduction_edge_eV": 0.233, "optical_mass_in_electron_masses": 0.357, "unscreened_plasma_energy_eV": 1.15}, "undoped_with_rigid_bands": {"fermi_level_above_the_conduction_edge_eV": 0.231, "optical_mass_in_electron_masses": 0.36, "unscreened_plasma_energy_eV": 1.14, "states_at_the_fermi_level_per_eV_cm3": 2.4e+21}}, "band_at_the_fermi_surface": {"slope_over_the_undoped_band's": 1.01, "at_each_pair_of_k_points": [1.01, 1.01], "with_only_the_seven_nearest_put_down_to_the_array": 1.01, "with_the_array's_own_slowing": 1.01, "weight_kept_percent": 96, "on_the_dopant_percent": 2.0, "mostly_in_its_shell": "s", "on_the_replaced_atom_when_undoped_percent": 0.7}, "scattering_potential_for_electrons_eV_ang3": 110.0}, "LAK, a meta-GGA made for gaps and bonding": {"k_mesh": "5×5×5, through Γ", "spin": "It was run without spin.", "outcome": "Each dopant gives 1 free electron to the host's conduction band, or 3.4×10²⁰ cm⁻³.", "undoped_gap_eV": 2.168, "gap_change_eV": -0.006, "conduction_edge": {"shift_eV": -0.029, "weight_kept_percent": 99, "on_the_dopant_percent": 1.7, "split_between": [{"shift_eV": -0.086, "weight_percent": 33}, {"shift_eV": 0.0, "weight_percent": 67}]}, "valence_edge": {"shift_eV": -0.022, "weight_kept_percent": 99, "on_the_dopant_percent": 1.0}, "free_electrons": {"with_the_dopant": {"fermi_level_above_the_conduction_edge_eV": 0.191, "fermi_level_above_the_valence_edge_eV": 2.353, "optical_mass_in_electron_masses": 0.402, "unscreened_plasma_energy_eV": 1.08}, "undoped_in_a_uniform_background": {"gap_change_eV": 0.0, "fermi_level_above_the_conduction_edge_eV": 0.198, "optical_mass_in_electron_masses": 0.402, "unscreened_plasma_energy_eV": 1.08}, "undoped_with_rigid_bands": {"fermi_level_above_the_conduction_edge_eV": 0.198, "optical_mass_in_electron_masses": 0.402, "unscreened_plasma_energy_eV": 1.08, "states_at_the_fermi_level_per_eV_cm3": 2.8e+21}}, "band_at_the_fermi_surface": {"slope_over_the_undoped_band's": 1.0, "at_each_pair_of_k_points": [1.0, 1.0], "with_only_the_seven_nearest_put_down_to_the_array": 1.0, "with_the_array's_own_slowing": 1.0, "weight_kept_percent": 97, "on_the_dopant_percent": 2.1, "mostly_in_its_shell": "s", "on_the_replaced_atom_when_undoped_percent": 0.7}, "scattering_potential_for_electrons_eV_ang3": 84.0}, "agreement": "The methods agree on the number of free carriers. At the undoped lattice the gap narrows in HSE06 and TASK, and changes by no more than 0.01 eV in r²SCAN and LAK. Against the rigid bands', the optical mass changes by no more than 8% in HSE06, r²SCAN, TASK and LAK."}, "run_times": ["PBEsol relaxation of a doped cell in VASP, 6 runs (64 atoms): 178 to 280 s each on 8 vCPUs (AMD EPYC, Intel Xeon).", "r²SCAN relaxation of a doped cell in VASP (64 atoms): 414 s on 16 vCPUs (Intel Xeon).", "r²SCAN relaxation of a doped cell in VASP, 2 runs (64 to 128 atoms): 1,048 to 1,116 s each on 32 vCPUs (Intel Xeon).", "r²SCAN bands of the doped cell in VASP (128 atoms): 1,421 s on 32 vCPUs (Intel Xeon).", "r²SCAN stress of the doped cell in VASP (128 atoms): 1,868 s on 32 vCPUs (Intel Xeon).", "r²SCAN stress of the undoped cell in VASP (128 atoms): 2,025 s on 32 vCPUs (Intel Xeon).", "r²SCAN bands of the undoped cell in VASP (128 atoms): 1,051 s on 32 vCPUs (AMD EPYC).", "r²SCAN bands of the undoped cell with carriers in a uniform background in VASP (128 atoms): 1,891 s on 32 vCPUs (AMD EPYC).", "TASK bands of the doped cell in VASP (128 atoms): 1,316 s on 32 vCPUs (AMD EPYC).", "TASK bands of the undoped cell in VASP (128 atoms): 1,550 s on 32 vCPUs (AMD EPYC).", "TASK bands of the undoped cell with carriers in a uniform background in VASP (128 atoms): 829 s on 32 vCPUs (AMD EPYC).", "LAK bands of the doped cell in VASP (128 atoms): 1,507 s on 32 vCPUs (AMD EPYC).", "LAK bands of the undoped cell in VASP (128 atoms): 1,753 s on 32 vCPUs (AMD EPYC).", "LAK bands of the undoped cell with carriers in a uniform background in VASP (128 atoms): 1,421 s on 32 vCPUs (AMD EPYC).", "HSE06 bands of the doped cell in VASP (128 atoms): 7,791 s on 32 vCPUs (Intel Xeon).", "HSE06 bands of the undoped cell in VASP (128 atoms): 10,345 s on 32 vCPUs (AMD EPYC).", "HSE06 bands of the undoped cell with carriers in a uniform background in VASP (128 atoms): 11,000 s on 32 vCPUs (AMD EPYC)."]}